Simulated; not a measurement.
{"formula": "CaRuF6", "space_group": "C2/m", "property": "magnetic ordering temperature, exchange couplings and magnons", "method": {"name": "r²SCAN+rVV10 fit to collinear orders' energies, with a classical Monte Carlo", "program": "The DFT code and UppASD 6.0.2", "known_error": "On insulators in our tests, it came within a quarter of the measured ordering temperature for 8 of 17, and was mostly too high."}, "notes": ["These values belong to the calculated collinear order, which may well not be the real one, and another order would have others.", "The couplings are from the energies of collinear orders, with the relaxed crystal held. 20 runs were made, in cells of up to 32 atoms. The k-meshes have 48 to 108 points.", "The model leaves out anisotropy, which can hold a collinear order against a small gain.", "The Curie–Weiss temperature is much rougher than an ordering temperature, and can have the wrong sign where couplings compete.", "A coupling's neighbours are the number of such pairs that an atom of its first site has, on average.", "With the same couplings, quantum spins S would have mean-field and Curie–Weiss temperatures (S + 1)/S times as large as these classical ones.", "The remaining notes are on the crystal's structure and ground state.", "Without a U, the gap in r²SCAN+rVV10 of a compound with moments on an open d shell can be several times too narrow.", "r²SCAN+rVV10 can choose the wrong magnetic order, or give one to a crystal that really has none."], "caution": "Some of these results are doubtful; see the notes after them.", "values": {"neel_temperature_K": null, "mean_field_temperature_K": null, "curie_weiss_temperature_K": -2.8, "model_keeps_the_order": false, "magnon_bandwidth_meV": null, "mean_spins_with_what_they_induce_μB": {"Ru": 2.0}, "chief_couplings": [{"pair": "Ru–Ru", "distance_Å": 4.72, "neighbours": 4, "spins": "half opposed", "J_meV": 0.23}, {"pair": "Ru–Ru", "distance_Å": 5.11, "neighbours": 2, "spins": "opposed", "J_meV": -0.45}, {"pair": "Ru–Ru", "distance_Å": 5.43, "neighbours": 2, "spins": "opposed", "J_meV": -0.36}, {"pair": "Ru–Ru", "distance_Å": 6.57, "neighbours": 4, "spins": "half opposed", "J_meV": 0.0}, {"pair": "Ru–Ru", "distance_Å": 6.72, "neighbours": 2, "spins": "parallel", "J_meV": -0.01}, {"pair": "Ru–Ru", "distance_Å": 7.32, "neighbours": 4, "spins": "half opposed", "J_meV": 0.0}, {"pair": "Ru–Ru", "distance_Å": 7.71, "neighbours": 2, "spins": "opposed", "J_meV": 0.0}]}, "structure": {"cell": {"a": 5.434, "b": 7.711, "c": 5.111, "beta": 100.85}, "sites": [["Ca", "2a", 0, 0, 0], ["Ru", "2d", 0, 0.5, 0.5], ["F", "4i", 0.2241, 0, 0.6726], ["F", "8j", 0.1718, 0.3359, 0.7616]], "relaxed_in": "r²SCAN+rVV10", "starting_structure": "a calculated one from the Alexandria database"}, "ground_state": {"method": "r²SCAN+rVV10", "program": "dft", "energy_above_hull_meV_per_atom": 23, "magnetic_order": "antiferromagnetic"}, "notes_on_the_results": {"notes": ["They are fitted to E = −Σ J e·e over pairs of unit vectors, so a positive J favours parallel spins. There are 7 couplings, out to 7.7 Å, which take in those of longer bonds. The fit misses the energies by 0.00 meV per spin, where those energies span 2.1 meV per spin.", "All of one atom's couplings add up to: Ru +1.61 meV. In such a sum each counts as positive where it favours this order. In the model, parallel spins lie 1.2 meV per spin above this order, with the structure held.", "Cooled in UppASD, the model ends in a spiral or canted state, 0.07 meV per spin below this order. That gain is 8.3% of the cooled state's energy. In that state the Ru–Ru pairs at 4.72 Å that are opposed in this order have a mean cosine of +0.27, and the Ru–Ru pairs at 4.72 Å that are parallel in this order have a mean cosine of +0.31.", "In a classical Monte Carlo (UppASD) the cooled state orders at 3.8 K, against 6.7 K in mean field. Since that state isn't the collinear order that was calculated, neither of its temperatures is given as a value.", "The remaining notes are on the crystal's structure and ground state.", "The crystal lies 23 meV per atom above another structure of this formula, one built by analogy in space group R-3.", "The ground state leaves out spin–orbit coupling, which is strong on Ru, and can change or remove the moments, and with them the order and any gap."]}, "run_times": {"this_property": ["r²SCAN+rVV10 single point, 20 runs (spin-polarised): from 6 s (16 atoms, 108 k-points) to 31 s (32 atoms, 48 k-points) on 16 vCPUs, summing to 5.6 min.", "UppASD, classical Heisenberg Monte Carlo temperature scan with the model's ground state (2 spins and 20 couplings per cell, supercells of some thousands of spins): 18 s on 16 vCPUs (AMD EPYC).", "Together these used 95 vCPU-minutes."]}}